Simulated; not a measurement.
{"formula": "BaIn3Al", "space_group": "I4mm", "property": "plasma frequency and Fermi velocity", "method": {"name": "r²SCAN", "program": "The DFT code and BoltzTraP2 26.3.1", "known_error": "In our tests on 28 metals, its plasma frequencies missed the measured ones by 13% in the median and were mostly too high, most of all in the magnets Fe and FeSn, at 1.7 and 2.6 times the measured."}, "notes": ["The sums over the Fermi surface are at 300 K, without spin–orbit coupling. The plasma frequency is Drude's, unscreened. All electrons are taken to have one mean free path λ, which isn't calculated. Correlations that make electrons heavier are left out."], "caution": "Some of these results are doubtful; see the notes after them.", "values": {"plasma_frequency_eV": 3.79, "rms_fermi_velocity_1e5_m_per_s": 8.61, "resistivity_times_mean_free_path_1e-16_ohm_m2": 31.2, "lowest_plasma_frequency_eV": 2.48, "highest_plasma_frequency_eV": 4.3, "resistivity_times_mean_free_path_along_best_axis_1e-16_ohm_m2": 25.1, "resistivity_times_mean_free_path_along_worst_axis_1e-16_ohm_m2": 60.8}, "structure": {"cell": {"a": 4.915, "c": 11.739}, "sites": [["Ba", "2a", 0, 0, 0], ["In", "2a", 0, 0, 0.3903], ["In", "4b", 0, 0.5, 0.2457], ["Al", "2a", 0, 0, 0.6222]], "relaxed_in": "r²SCAN", "starting_structure": "a calculated one from the Alexandria database"}, "ground_state": {"method": "r²SCAN", "program": "dft", "energy_above_hull_meV_per_atom": 1, "magnetic_order": "none"}, "notes_on_the_results": {"notes": ["The plasma frequency is 4.30 eV in the ab plane and 2.48 along c, with a root mean square of 3.79. On their own k-mesh, these sums have 0.21 states per eV and atom at the Fermi level.", "The resistivity times λ is 25.1 × 10⁻¹⁶ Ω m² in the ab plane and 60.8 along c, with a harmonic mean of 31.2.", "A check of the slopes at some points suggests that the interpolation makes the plasma frequency about 3% too low."]}, "run_times": {"this_property": ["r²SCAN single point with band energies, 2 runs (5 atoms, 400 k-points): 16 s (bands at 60 k-points) and 22 s (bands at 153 k-points) on 4 vCPUs (AMD EPYC).", "r²SCAN single point with band energies, 15 runs (5 atoms, 400 k-points): from 10 s (bands at 338 k-points) to 51 s (bands at 3,332 k-points) on 16 vCPUs (AMD EPYC), summing to 6.7 min.", "BoltzTraP2, band interpolation and Boltzmann transport, 5 runs (5 atoms): from 5 s (3 bands, 60 irreducible k-points) to 42 s (4 bands, 2,326 irreducible k-points) on 4 vCPUs (AMD EPYC), summing to 73 s.", "BoltzTraP2, band interpolation and Boltzmann transport, 2 runs (5 atoms, 4 bands): 3.8 min (6,664 irreducible k-points) and 15 min (13,611 irreducible k-points) on 32 vCPUs (Intel Xeon).", "Together these used 12 vCPU-hours."]}}